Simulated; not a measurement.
{"formula": "Yb", "space_group": "Fm-3m", "property": "the elastic constants, and the bulk, shear and Young's moduli, in a hybrid", "method": {"name": "small strains in a hybrid, starting from the crystal as relaxed in HSEsol", "program": "dft", "run_in": "HSEsol", "as_run": ["The DFT code strained the relaxed crystal in HSEsol. Its stresses are corrected for a coarse k-mesh by runs of r²SCAN. r²SCAN has next to no gap there, so that correction is rough."], "in_general": "The crystal is strained slightly along each independent direction, in the hybrid that relaxed it and its own magnetic order. Each cell's atoms are relaxed on a coarse k-mesh, and r²SCAN's change of stress on a fine one corrects for that, except in a magnetic or correlated insulator, or where a strain nearly closes r²SCAN's gap. The moduli are Hill's means at 0 K. The DFT code relaxes the crystal and each strained cell's atoms, and gives the stresses. Our own scripts combine them and fit the constants."}, "caution": "Some of these results are doubtful; see the notes after them.", "values": {"bulk_modulus_in_GPa": 14, "shear_modulus_in_GPa": 10, "Young's_modulus_in_GPa": 24}, "structure": {"cell": {"a": 5.443}, "sites": [["Yb", "4a", 0, 0, 0]], "relaxed_in": "HSEsol", "starting_structure": "a measured one from the Crystallography Open Database"}, "notes_on_the_results": {"notes": ["The DFT code strained the relaxed crystal in HSEsol. Its stresses are corrected for a coarse k-mesh by runs of r²SCAN. r²SCAN has next to no gap there, so that correction is rough.", "Elastic constants in GPa (atoms relaxed under strains of about 2%): C₁₁ = 20.0, C₁₂ = 11.0, C₄₄ = 17.1.", "A polycrystal, by Hill's mean: bulk modulus 14.0 GPa, shear modulus 10.1 GPa, Young's modulus 24.3 GPa, Poisson's ratio 0.21. The crystal is so anisotropic that the mean is only a rough guide, since Reuss's and Voigt's bounds put the shear modulus between 8.1 and 12.1 GPa.", "With 1,331 k-points on the coarse mesh in place of 1,000, the bulk and shear moduli are 13.9 and 10.4 GPa, and single strains' stiffnesses move by up to 8%.", "Held at the hybrid's lattice and not its own, and with its atoms relaxed, r²SCAN gives a bulk modulus of 11.6 GPa and a shear modulus of 9.4 GPa."], "on_the_method": {"caveats": ["With 1,331 k-points on the coarse mesh in place of 1,000, the bulk and shear moduli are 13.9 and 10.4 GPa, and single strains' stiffnesses move by up to 8%."]}}, "run_times": {"this_calculation": ["r²SCAN relaxation in a fixed cell for the elastic constants (1 atom, 21×21×21 k-mesh, 1 step): 12 s on 4 vCPUs (Intel Xeon).", "r²SCAN relaxation in a fixed cell for the elastic constants, 2 runs (1 atom, 21×21×21 k-mesh, 1 step): 11 to 12 s each on 16 vCPUs (Intel Xeon).", "HSEsol relaxation in a fixed cell for the elastic constants, 2 runs (1 atom, 10×10×10 k-mesh, 1 step): 29 to 38 s each on 16 vCPUs.", "r²SCAN single point for the elastic constants, 6 runs (1 atom): from 4 s (10×10×10 k-mesh) to 23 s (21×21×21 k-mesh) on 4 vCPUs (Intel Xeon), summing to 61 s.", "HSEsol single point for the elastic constants, 2 runs (1 atom, 11×11×11 k-mesh): 49 to 86 s each on 16 vCPUs (AMD EPYC).", "Together these used 65 vCPU-minutes."]}}